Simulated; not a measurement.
{"step": "N2H4* + Cl* → NH2NH* + HCl*", "face": "HfN(100)", "about": "Part of a network of reactions for the thermal atomic layer deposition of HfN on itself. The slab was cut from the crystal at rev-vdW-DF2's lattice (a = 4.529 Å), and is 6.9 Å thick, with its lowest 50% of atoms held and Hf and N outermost. In rev-vdW-DF2 it had the lowest surface energy of 6 endings with the film's own formula, of 6 low-index faces that aren't polar, each in its smallest cell. In rev-vdW-DF2's tests of this slab with Cl, CO and an adatom, a finer k-mesh than the energies' moved an energy of adsorption by up to 0.02 eV (1.1%), a wider cell (where the site was the same) by 0.01 eV (0.6%), and more held layers by 0.07 eV (3.0%), where the percentages are of those energies' mean size. Its low work function can bring the program's warning of density in the vacuum, but 7.5 Å more vacuum moved the energies of NH₃, NH₂ and Br by at most 0.001 eV (0.1% of their binding). Vibrations are taken on a rigid slab, so by the reduced mass the stretch of a bond to one of its N, other than H's, can be a quarter or more too low.", "method": "Plane-wave PAW DFT in our DFT code. rev-vdW-DF2 made the structures and vibrations, from starts that learned potentials proposed, and r²SCAN+rVV10, optB88-vdW and RPBE are single points on those structures. optB88-vdW is close kin to rev-vdW-DF2, so their agreement shows little, and RPBE has no dispersion, so it binds large fragments too weakly. A star marks what is adsorbed. Each fragment is alone in its cell on a clean face, where a film that grows is crowded and rough. Energies are electronic, with no zero-point energy unless they say so. The slab is Hf40N40, with its lowest 40 atoms held, in a cell of 1.03 nm² by 22.5 Å, with a dipole correction. Its k-mesh is 2×2 shifted for structures and 3×3 for energies, which are extrapolated from a Gaussian smearing of 0.2 eV. Each energy had a search for lower electronic states. rev-vdW-DF2's also tested for a magnet, and the other methods have spin only where it found one. Wavenumbers are with the slab held still, so by the reduced mass the stretch of a bond to one of its atoms is too low, by up to about half where that atom is much the lighter. Reactants and products are each at their lowest found, and apart, from runs that aren't among those timed here. Atoms count as bonded within 1.22 times the sum of their covalent radii plus 0.1 Å, and hollows of different stacking aren't told apart.", "search": "The learned potential PET-MAD began 18 scans and 40 guesses with the bonds half made, and refined the lowest, which it also tried at 24 other places. Another learned potential climbed from 32 copies of the lowest tops. DFT tried 2 of the lowest paths, and a lower one may exist. Moves between sites and conformers are taken to be faster than the step. One calculator jumped between all these structures, which is the likely cause of any warning on its trajectory's energy.", "known_errors": ["Against 15 barriers of small molecules on Ru, Rh, Ir and NiAl, derived from measurements (three are those of functionals that match molecular beams, one of them RPBE), the mean absolute error was 0.41 eV (46% of the mean size) in rev-vdW-DF2, 0.50 (55%) in r²SCAN+rVV10, 0.35 (39%) in optB88-vdW and 0.16 (18%) in RPBE. On average rev-vdW-DF2 put the 7 from the gas 0.56 eV (77%) too low, the 5 splittings on the surface 0.29 eV (31%) too low and the 3 recombinations 0.28 eV (22%) too high. In rev-vdW-DF2, 29 differences between them of over 0.2 eV (0.87 on average) were 58% off, and 86% had the right sign. So rev-vdW-DF2 missed our pass mark (0.2 eV and 25%, with differences under 50% off and 85% right in sign). RPBE met it. Trends between faces are barely tested. No measured case had a halogen, a precursor or a large ligand, or was on Mo or a silicide.", "A random 162 steps were searched again on PET-MAD alone, about three times as hard and from another seed. In rev-vdW-DF2 its top was over 0.1 eV lower (about 14% of a typical barrier) in 24, and that much higher in 11. Only 10 of the lower ones were converged saddles that lead to the products, and those were at most 0.5 eV lower.", "As a test of the program alone, VASP made r²SCAN+rVV10 single points on the same structures for 1099 steps of smaller fragments without spin. Its barriers differed from our DFT code's by a mean 0.004 eV (0.6% of their mean size), and by at most 0.03."], "outcome": "On the lowest proposed path DFT couldn't converge this step's saddle, so the barrier is only an estimate, which may be too high or too low. The top is no stationary point: DFT relaxed it with its reacting coordinates held where PET-MAD's path was highest, and with springs on any other bond within the adsorbate that was about to part. Its distances from the slab were held too, as a first relaxation slid away from that point or was otherwise unsound. ", "in_rev-vdW-DF2": {"apart": {"N2H4*": "N to 1 Hf (×2)", "Cl*": "Cl to 1 Hf", "NH2NH*": "N to 1 Hf (×2)"}, "at_the_top": {"bonds_to_the_slab_Å": {"N1–Hf(s)": [2.14], "N4–Hf(s)": [2.46], "Cl7–Hf(s)": [2.85]}, "own_bonds_Å": {"N1–H2": 1.02, "N1–N4": 1.45, "N4–H5": 1.03, "N4–H6": 1.03, "H3–Cl7": 1.31}, "bader_charge_e": -0.77, "bader_charges_e": {"N1": -0.87, "H2": 0.31, "H3": 0.24, "N4": -0.75, "H5": 0.32, "H6": 0.34, "Cl7": -0.36}, "work_function_eV": {"clean": 2.87, "with_it": 2.65}, "d_band_centre_of_the_bonded_atoms_when_clean_eV": 1.44, "largest_move_of_a_slab_atom_Å": 0.22, "wavenumbers_cm-1": "387i 265i 42 83 126 147 178 193 311 328 471 545 907 1114 1199 1348 1550 2368 3204 3288 3373", "structure_Å": "N1 0.00 0.00 2.09; H2 0.34 0.36 2.99; H3 -0.61 -4.75 2.69; N4 -1.41 -0.32 2.21; H5 -1.93 0.51 2.54; H6 -1.55 -1.05 2.91; Cl7 -1.36 -3.68 2.71; Hf(s) 0.67 0.26 0.08; Hf(s) -2.33 -0.76 -0.03; Hf(s) -1.36 -3.80 -0.14"}}, "notes": ["HCl* has no energy, as it relaxed to Cl* + H*."], "doubts": ["Some of these results are doubtful; see the notes after them."], "notes_on_the_results": {"doubts": ["No minimum was found for HCl on this face, so the barrier leaves out the products. With HCl as a gas they lie 2.14 eV above the reactants in rev-vdW-DF2, and 0.41 eV above this top, so freeing it takes at least that much more."]}, "run_times": ["a search for a fragment's poses with the learned potential PET-MAD (86 atoms): 114 s on 16 vCPUs (Intel Xeon).", "a search for a step's saddles with the learned potential PET-MAD (87 atoms): 1,825 s on 16 vCPUs (Intel Xeon).", "rev-vdW-DF2 search for a saddle and its ends in our DFT code, with the learned potential PET-MAD choosing the steps, 3 runs (87 atoms): 967 to 2,337 s each on 16 vCPUs (AMD EPYC, Intel Xeon).", "rev-vdW-DF2 relaxation of a slab in our DFT code (80 atoms): 41 s on 16 vCPUs (AMD EPYC).", "rev-vdW-DF2 single point on a slab in our DFT code, with a search for lower electronic states, 3 runs (80 to 87 atoms): 29 to 471 s each on 16 vCPUs (AMD EPYC, Intel Xeon).", "r²SCAN+rVV10 single point on a slab in our DFT code, with a search for lower electronic states, 2 runs (80 to 87 atoms): 194 to 399 s each on 16 vCPUs (AMD EPYC, Intel Xeon).", "optB88-vdW single point on a slab in our DFT code, with a search for lower electronic states, 2 runs (80 to 87 atoms): 125 to 164 s each on 16 vCPUs (Intel Xeon).", "RPBE single point on a slab in our DFT code, with a search for lower electronic states, 2 runs (80 to 87 atoms): 51 to 98 s each on 16 vCPUs (AMD EPYC).", "searches for saddles and their ends with a learned potential, and not DFT (87 atoms): 25 s on one shared H100.", "rev-vdW-DF2 relaxation of a held top in our DFT code, with the learned potential PET-MAD choosing the steps (87 atoms): 179 s on 16 vCPUs (Intel Xeon).", "rev-vdW-DF2 force constants of an adsorbate by finite differences in our DFT code, 2 runs (87 atoms): 361 to 492 s each on 16 vCPUs (AMD EPYC, Intel Xeon)."]}